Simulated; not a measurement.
{"property": "core-level binding energies and their shifts (XPS)", "surface": "bare W(110)", "species": "What this step leaves on the surface.", "step": "Further dissociation, on bare W(110): first TiCl₄ dissociates at its bond to Cl; then the fragment gives Cl to the face; and in this step the fragment gives Cl to the face", "equation": "TiCl₂* → TiCl* + Cl*", "notation": "A star marks what is bound to the surface.", "molecules": ["TiCl₄, titanium tetrachloride"], "structure_from": "r²SCAN+rVV10 in our DFT code relaxed it, after a search with a learned potential. In that functional the step's energy is +0.47 eV, where a negative one is downhill. That doesn't show that the step occurs, and the product may have lower forms.", "series": ["Core levels after a step on several surfaces: first TiCl₄ dissociates at its bond to Cl; then the fragment gives Cl to the face; and in this step the fragment gives Cl to the face, changing the surface", "Core levels after a step on bare W(110): TiCl₄ loses one Cl after another, the first as it arrives from the gas, changing the number of ligands already lost"], "slab": "The slab was cut from the bulk crystal, with 4 atomic layers. The lowest 2 are held at the bulk's places. Here its cell has 64 W, Ti and 4 Cl in all, on 1.13 nm², which makes 0.88 of the added species per nm².", "definition": "A binding energy is the energy that takes one electron out of that atom's core shell, with the other electrons relaxed and the nuclei held, as in the main line of an X-ray photoelectron spectrum (XPS). It counts from the Fermi level. For a shift from a gas, the clean face's work function is added. A shift is this line less the other, so that a positive one is a higher binding energy. Its initial-state part is the change in the depth of the shell's Kohn–Sham level without a hole, and its final-state part is the rest, which is negative where the hole is better screened. Satellites, multiplets and vibrations are left out.", "method": "Plane-wave PAW DFT in VASP 6.6.1, in r²SCAN, RPBE and PBEsol, all on that one structure, with a cutoff of 450 eV, real-space projectors, Gaussian smearing of 0.15 eV, a Γ-centred 3×3 mesh, and the Coulomb kernel cut off across the vacuum. The PAW files are W_sv_GW, Ti_sv and Cl_GW. Each energy is the difference of two self-consistent total energies, with and without the hole (ΔSCF). The hole is spherical and has no spin, and the rest of the core is frozen. The runs have no spin. The electron goes to the Fermi level. Our own classical correction, for a charge and its mirror image with the calculated dipole, takes out the repulsion of the hole's periodic images. Charges are Bader's, from critic2, and count the hole's own. They're only a rough guide to a shift, since a hole makes its atom's basin swell, and the border between two atoms of one element moves easily. So a species' gain of Bader electrons overstates what the hole draws from the slab, most of all where its atom is bonded to the surface. A bond here is a distance within about 0.4 Å of the sum of two covalent radii.", "scale": "The calculation gives only differences, so each functional is made to match one measured line of each element, which no shift depends on: Ti 2p3/2 at 453.8 eV from the Fermi level in titanium (as given by the X-Ray Data Booklet); Cl 2p3/2 at 207.39 eV in HCl gas (as given by Beach, 1985); W 4f7/2 at 31.4 eV from the Fermi level in tungsten (as given by the X-Ray Data Booklet).", "known_errors": "Our lab check was on faces of metals, clean and with atoms or small molecules. r²SCAN missed 19 measured shifts of the substrate's own top atoms by 0.07 eV on average, or 20% of their mean size (RPBE by 0.06 eV and PBEsol by 0.06 eV), and by 0.1 at most, and had the right sign in 15 of the 15 of 0.2 eV or more. It missed 34 binding energies by 0.20 eV on average, or 0.05% (RPBE by 0.26 eV and PBEsol by 0.27 eV), and by 0.7 at most. In a change of those from one species or surface to another it missed by 0.29 eV, or 23% of the changes' mean size. That met our own marks. It had no case like this one, with such a species on this sort of substrate, so these values' errors may be larger. A transition metal's own line in a compound is less sure: r²SCAN missed 6 measured shifts of Ti, Cr, Fe and Co between gases by 0.45 eV on average, or 18% (HSE06 by 0.30 eV). The scale of Ti is set in a metallic crystal, and carries over to other materials less well. On such scales r²SCAN's binding energies of gases were off from measurements by -0.1 to +0.1 eV for Sn, -1.2 to -0.3 eV for Ti, -1.1 to -0.3 eV for Cr, +0.3 to +0.4 eV for Fe and +0.2 to +0.9 eV for Co (at most 0.3%), and no other element was tested. A distance between such a line and another element's has that error too, and shifts between like compounds should be surer. On the molecules by which we chose the PAW files, r²SCAN's shifts differed on average from those of all-electron PySCF, whose whole core relaxes, by 0.09 eV for Ti (3%; 3 molecules; 0.10 eV in the final-state part alone), 0.09 eV for Cl (3%; 7 molecules; 0.03 eV in the final-state part alone) and 0.07 eV for W (1%; 4 molecules; 0.03 eV in the final-state part alone). In tests on Al, Cu or Ru, a line moved by 0.02 eV on average and 0.07 at most with the holes twice as far apart, at the same coverage (6 holes, in PBEsol); by 0.01 eV on average and 0.02 at most with a finer k-mesh (6 holes, in PBEsol); by 0.04 eV on average and 0.14 at most with a cutoff of 600 eV and exact projectors (6 holes, in r²SCAN). At the top of a tall species the holes' distance moved one by 0.11 eV. No thicker slab of a metal was tested. No shift of a surface species from a free molecule was checked against measurements, and such a one also has the error of the face's vacuum level. The lines are for this coverage, and include the field of the species in the other cells. In three PBEsol tests outside metals, a quarter of the coverage moved a line by 0.14 to 0.37 eV, or 14 to 27% of the species' change to the vacuum level. A line also depends on its structure: bonds 0.02 Å shorter moved one molecule's Hf 4f by 0.22 eV.", "substrate": {"about": "Its own lines are of a hole in a supercell of 64 atoms of the bulk crystal, at the slab's calculated lattice. The scales' crystals have lattices of their own, so even a pure metal's line can differ a little from the one that sets its scale.", "binding_energy_eV": {"W 4f7/2": {"r²SCAN": 31.39, "RPBE": 31.39, "PBEsol": 31.39}}, "clean_face's_work_function_eV": {"r²SCAN": 4.92, "RPBE": 4.68, "PBEsol": 4.92}, "work_function_with_the_species_in_r²SCAN_eV": 4.08}, "lines": [{"line": "Ti 2p3/2", "atom": "Ti1", "which_is": "Ti in ClTi, bonded to Cl, and to 4 W of the surface", "atoms_like_it_with_itself": 1, "bond_lengths_ang": {"Cl": [2.32], "surface W": [2.58, 2.61, 2.89, 2.99]}, "height_over_the_clean_face's_outermost_heavy_atom_ang": 2.0, "doubt": "So cases with and without spin compare poorly.", "binding_energy_eV": {"RPBE": 453.87, "PBEsol": 453.87}, "shifts": [{"from": "free TiCl4's Ti bonded to 4 Cl", "eV": {"RPBE": -6.04, "PBEsol": -5.77}, "initial-state_part_in_r²SCAN_eV": -2.47, "final-state_part_in_r²SCAN_eV": -3.7}], "in_r²SCAN": {"bader_charge_without_and_with_the_hole_e": [1.07, 0.71], "species'_gain_of_bader_electrons_with_the_hole": 1.31, "correction_for_the_hole's_images_already_included_eV": 0.0}}, {"line": "Cl 2p3/2", "atom": "Cl2", "which_is": "Cl, bonded to 3 W of the surface", "atoms_like_it_with_itself": 3, "bond_lengths_ang": {"surface W": [2.5, 2.58, 2.59]}, "height_over_the_clean_face's_outermost_heavy_atom_ang": 1.9, "binding_energy_eV": {"r²SCAN": 199.59, "RPBE": 199.62, "PBEsol": 199.65}, "shifts": [{"from": "free TiCl4's Cl bonded to Ti", "eV": {"r²SCAN": -1.52, "RPBE": -1.61, "PBEsol": -1.47}, "initial-state_part_in_r²SCAN_eV": 1.18, "final-state_part_in_r²SCAN_eV": -2.7}], "in_r²SCAN": {"bader_charge_without_and_with_the_hole_e": [-0.65, -0.13], "species'_gain_of_bader_electrons_with_the_hole": 0.55, "range_of_the_like_atoms'_initial-state_shifts_from_this_one_eV": [-0.01, 0.09], "correction_for_the_hole's_images_already_included_eV": 0.0}}, {"line": "Cl 2p3/2", "atom": "Cl3", "which_is": "Cl in ClTi, bonded to Ti, and to W of the surface", "atoms_like_it_with_itself": 1, "bond_lengths_ang": {"Ti": [2.32], "surface W": [2.59]}, "height_over_the_clean_face's_outermost_heavy_atom_ang": 2.7, "binding_energy_eV": {"r²SCAN": 198.98, "RPBE": 198.99, "PBEsol": 199.01}, "shifts": [{"from": "free TiCl4's Cl bonded to Ti", "eV": {"r²SCAN": -2.13, "RPBE": -2.24, "PBEsol": -2.1}, "initial-state_part_in_r²SCAN_eV": 0.2, "final-state_part_in_r²SCAN_eV": -2.33}], "in_r²SCAN": {"bader_charge_without_and_with_the_hole_e": [-0.66, -0.08], "species'_gain_of_bader_electrons_with_the_hole": 0.69, "correction_for_the_hole's_images_already_included_eV": -0.02}}, {"line": "W 4f7/2", "atom": "W4", "which_is": "surface W bonded to 10 W, and to Cl and Ti of the species", "atoms_like_it_with_itself": 2, "bond_lengths_ang": {"W": "2.68 to 3.20", "species Cl": [2.49], "species Ti": [2.99]}, "height_over_the_clean_face's_outermost_heavy_atom_ang": 0.1, "binding_energy_eV": {"r²SCAN": 31.3, "RPBE": 31.3, "PBEsol": 31.31}, "shifts": [{"from": "the substrate's own line", "eV": {"r²SCAN": -0.09, "RPBE": -0.09, "PBEsol": -0.08}, "initial-state_part_in_r²SCAN_eV": 0.03, "final-state_part_in_r²SCAN_eV": -0.12}], "in_r²SCAN": {"bader_charge_without_and_with_the_hole_e": [0.1, -0.5], "correction_for_the_hole's_images_already_included_eV": 0.0}}, {"line": "W 4f7/2", "atom": "W5", "which_is": "surface W bonded to 10 W, and to 2 Cl of the species", "atoms_like_it_with_itself": 1, "bond_lengths_ang": {"W": "2.73 to 3.16", "species Cl": [2.62, 2.62]}, "height_over_the_clean_face's_outermost_heavy_atom_ang": 0.1, "binding_energy_eV": {"r²SCAN": 31.38, "RPBE": 31.37, "PBEsol": 31.38}, "shifts": [{"from": "the substrate's own line", "eV": {"r²SCAN": -0.01, "RPBE": -0.02, "PBEsol": -0.01}, "initial-state_part_in_r²SCAN_eV": 0.21, "final-state_part_in_r²SCAN_eV": -0.22}], "in_r²SCAN": {"bader_charge_without_and_with_the_hole_e": [0.23, -0.3], "correction_for_the_hole's_images_already_included_eV": 0.0}}, {"line": "W 4f7/2", "atom": "W6", "which_is": "surface W bonded to 10 W, and to Cl of the species", "atoms_like_it_with_itself": 6, "bond_lengths_ang": {"W": "2.64 to 3.21", "species Cl": [2.48]}, "height_over_the_clean_face's_outermost_heavy_atom_ang": 0.0, "binding_energy_eV": {"r²SCAN": 31.26, "RPBE": 31.26, "PBEsol": 31.27}, "shifts": [{"from": "the substrate's own line", "eV": {"r²SCAN": -0.13, "RPBE": -0.13, "PBEsol": -0.12}, "initial-state_part_in_r²SCAN_eV": 0.0, "final-state_part_in_r²SCAN_eV": -0.13}], "in_r²SCAN": {"bader_charge_without_and_with_the_hole_e": [0.15, -0.42], "range_of_the_like_atoms'_initial-state_shifts_from_this_one_eV": [-0.01, 0.05], "correction_for_the_hole's_images_already_included_eV": 0.0}}, {"line": "W 4f7/2", "atom": "W7", "which_is": "surface W bonded to 10 W, and to Ti of the species", "atoms_like_it_with_itself": 2, "bond_lengths_ang": {"W": "2.68 to 3.21", "species Ti": [2.58]}, "height_over_the_clean_face's_outermost_heavy_atom_ang": 0.0, "binding_energy_eV": {"r²SCAN": 30.89, "RPBE": 30.92, "PBEsol": 30.93}, "shifts": [{"from": "the substrate's own line", "eV": {"r²SCAN": -0.5, "RPBE": -0.47, "PBEsol": -0.46}, "initial-state_part_in_r²SCAN_eV": -0.45, "final-state_part_in_r²SCAN_eV": -0.05}], "in_r²SCAN": {"bader_charge_without_and_with_the_hole_e": [-0.22, -0.84], "correction_for_the_hole's_images_already_included_eV": 0.0}}], "agreement_of_the_functionals": {"shifts_whose_sign_they_agree_on": 5, "shifts_whose_sign_they_disagree_on": 0, "other_shifts_within_0.1_eV_of_zero_in_one_or_more": 2, "their_mean_span": "0.11 eV, or 7% of the shifts' mean size"}, "clean_face's_top_atoms'_binding_energies_in_r²SCAN_eV": ["W bonded to 10 W, 0.0 Å deep: 31.16", "W bonded to 14 W, 2.2 Å deep: 31.40"], "structure": {"about": "In Å, with z along the outward normal. The atoms with lines are numbered, and the rest of the species and the slab's nearest atoms follow.", "cell_ang": [[10.951, 0.0, 0.0], [-3.65, 10.325, 0.0], [0.0, 0.0, 20.0]], "atoms": ["Ti1 0.00 0.00 0.00", "Cl2 3.90 -4.73 -0.10", "Cl3 1.78 -1.33 0.66", "W4 -1.86 1.25 -1.97", "W5 6.32 1.30 -1.96", "W6 3.53 1.36 -2.00", "W7 0.83 1.34 -2.04", "Cl 4.76 0.37 -0.08", "Cl -3.10 2.23 -0.05", "W 2.59 -3.84 -2.03", "W 4.51 -1.27 -2.03", "W 5.41 -3.83 -2.00", "W -2.86 3.88 -2.02", "W 1.71 -1.29 -1.93", "W 3.58 -6.44 -2.02", "W -1.01 -1.29 -2.03", "W 2.69 3.85 -2.05", "W 1.74 2.60 -4.22", "W 4.48 2.59 -4.19", "W -0.08 0.01 -4.22", "W 2.65 0.01 -4.19", "W -2.84 0.02 -4.19", "W 7.22 2.60 -4.19", "W -1.00 2.59 -4.20", "W 5.38 0.01 -4.19", "W 7.25 -1.31 -2.05", "W 5.35 3.93 -2.04"]}, "run_times": ["the ground state of a slab in VASP, in PBEsol and then RPBE and then r²SCAN (69 atoms): 7,088 s on 16 vCPUs (AMD EPYC).", "a core hole of a slab in VASP, in PBEsol and then RPBE and then r²SCAN, 7 runs (69 atoms): 5,189 to 9,951 s each on 16 vCPUs (AMD EPYC, Intel Xeon)."]}